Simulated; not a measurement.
{"formula": "LuBiO3", "space_group": "C2/c", "property": "point defect", "of": {"defect": "Zr on Lu's site", "site": ["Lu", "4c", 0.25, 0.25, 0]}, "method": {"name": "HSE06 supercell at one k-point, with the atoms held where r²SCAN left them after a search in PBEsol, and corrected for its size", "program": "VASP 6.6.1, with our DFT code for the band gap and the permittivities, and pydefect 0.10.1 for the correction"}, "notes": ["Where Zr has a partly filled d or f shell, its levels are less sure, since its structures and spins come from semilocal functionals, and a hybrid too can misplace such a shell.", "Each charge's spin was chosen at a k-point that splits degenerate levels, and in PBEsol unless another came close there, so a higher one may be the true one. Only the nearest neighbours are listed, so longer bonds may be left out.", "In such a compound of Bi, HSE06's gap may be too wide as well as too narrow, and the levels' depths err with it.", "The remaining notes are on the crystal's structure and ground state.", "With spin–orbit coupling a gap in r²SCAN is usually too narrow, so it needn't be nearer the real one than the gap without."], "caution": "Some of these results are doubtful; see the notes after them.", "structure": {"cell": {"a": 10.25, "b": 6.096, "c": 10.459, "beta": 108.45}, "sites": [["Lu", "4c", 0.25, 0.25, 0], ["Lu", "4e", 0, 0.2497, 0.25], ["Bi", "8f", 0.1362, 0.1689, 0.6347], ["O", "8f", 0.0774, 0.1713, 0.0792], ["O", "8f", 0.1489, 0.0356, 0.8274], ["O", "8f", 0.1673, 0.4593, 0.368]], "relaxed_in": "r²SCAN", "starting_structure": "a calculated one from the Alexandria database"}, "values": {"host_band_gap_eV": 4.1, "stable_charges": null, "transition_levels": [{"charges": "+1/-1", "above_valence_band_eV": null, "below_conduction_band_eV": null}]}, "ground_state": {"method": "r²SCAN", "program": "our DFT code", "energy_above_hull_meV_per_atom": 31, "magnetic_order": "none"}, "notes_on_the_results": {"notes": ["Charges from +1 to −1 were calculated, in a supercell of 60 atoms whose images lie 10.3 Å apart. There, at one mean-value k-point, away from Γ, VASP relaxed 13 defect structures with PBEsol, and then, with r²SCAN, the best at each charge that the defect held. A relaxation stops, often at its first step in the second functional, once it is predicted to gain under 4 meV more in the first or 8 meV in the second, and that gain is counted. One that runs out of steps may have up to 50 meV left. The size correction (after Kumagai and Oba) uses a static permittivity of 14 to 41 by axis. Of two sites it is on the one that is lowest at a charge of +1, by 0.04 eV in PBEsol. Its other charges were started only there, and on another site its levels may differ.", "VASP then ran HSE06 on four of the defect's structures and on the perfect cell, with the atoms held. Those are the states that were stable in r²SCAN or might become so, with any other spin that lay lowest in PBEsol but that neither of the two could hold, and the hybrid hasn't tested any other charge. The valence-band top is the perfect cell's highest level, moved by r²SCAN's step from its k-point to the true top, and the gap of 4.1 eV is HSE06's by our DFT code. These values leave out spin–orbit coupling, which narrows the ground state's gap by 0.31 eV.", "As the Fermi level rises through the gap, the defect's charge seems to go from +1 to −1. (+1/−1) isn't settled: at a charge of 0, the study in r²SCAN, with self-interaction taken out, traps its electron, and the hybrid binds it less than that study does, and by under 0.6 eV if at all, on a structure from that study. Whatever that state's energy, the charges +1 and −1 cross 3.54 eV above the valence-band top and 0.56 eV below the conduction-band bottom, so the donor level is at least that deep. The charge of −1 may not be stable at all, since the state at a charge of 0 may lie lower.", "Counting from the valence-band top, the study from r²SCAN's energies, in the same gap, has (+1/0) at 3.26 eV; (0/−1) unsettled at 3.54 eV. That study's energy at a charge of 0 isn't plain r²SCAN's, whose self-interaction tends to spread a carrier. The trapped electron's energy is taken from its orbital, as calculated in the same structure without that carrier.", "At a charge of +1, it has 6 O at 2.11 to 2.14 Å, where Lu had 6 O at 2.20 to 2.24 Å. At a charge of −1, it has 6 O at 2.02 to 2.27 Å, where Lu had 6 O at 2.20 to 2.24 Å, and one O atom has moved 1.1 Å off its site.", "With self-interaction taken out, the study in r²SCAN traps an electron 0.84 eV from the conduction-band bottom, at a charge of 0. Methods can differ by half an eV or more on such a carrier, even on one structure.", "These further numbers aren't settled. A state at a charge of 0 isn't counted, since a carrier is bound less than in r²SCAN with its self-interaction taken out. If it is counted, then by HSE06's own states, at +1, 0 and −1, the metastable (+1/0) lies 0.39 eV below the conduction-band bottom.", "The remaining notes are on the crystal's structure and ground state.", "The crystal's relaxation began in space group Cc with 20 atoms in the primitive cell, and ended within 0.03 Å of the higher symmetry of space group C2/c.", "Without spin–orbit coupling, a wide gap in r²SCAN of an oxide of Bi is typically within about 10% of the measured edge of absorption."], "on_the_method": {"known_error": "Twenty donors' levels were 0.13 eV from measured ones on average, but the eight deeper than 0.1 eV were 0.3 off and the worst 1.2."}}, "run_times": {"this_property": ["Our DFT code, r²SCAN single point (20 atoms, 32 k-points): 19 s on 4 vCPUs (Intel Xeon).", "Our DFT code, r²SCAN single point (20 atoms, 120 k-points): 14 s on 16 vCPUs (AMD EPYC).", "Our DFT code, HSE06 single point with band energies (20 atoms, 18 k-points, bands at 4 k-points): 99 s on 16 vCPUs (AMD EPYC).", "Our DFT code, r²SCAN single point with band energies (20 atoms, 64 k-points, bands at 4 k-points): 33 s on 4 vCPUs (Intel Xeon).", "Our DFT code, r²SCAN DFPT Γ-point phonons, permittivity and Born charges with their ground state (20 atoms, 32 k-points, further k-points of its own for the field's response): 71 s on 16 vCPUs (AMD EPYC).", "Our DFT code, r²SCAN DFPT Γ-point phonons with their ground state (20 atoms, 108 k-points): 2.6 min on 16 vCPUs (AMD EPYC).", "pydefect, finite-size charge corrections, 20 runs: 2 to 4 s each on 4 vCPUs, summing to 45 s.", "Its runs, timed or not, include those on the perfect crystal, and the semilocal search for the defect's structures."]}}